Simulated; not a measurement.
{"formula": "Ba2Rh4InSn3", "space_group": "P-4m2", "property": "orbital make-up of the electronic states", "method": {"name": "r²SCAN, with Löwdin's projections of the states", "program": "our DFT code", "known_error": "In our tests on 61 crystals, our DFT code and VASP agreed within 0.05 eV on a centre and 1 point on a share nine times in ten, but another choice of orbitals often changes a share by 10 to 60% of itself, and typically moves a centre by 0.1 eV, or by 0.3 for an early metal's d and 0.7 for a metal's p."}, "notes": ["Our DFT code projects the states on free atoms' orbitals, made orthogonal by Löwdin's method, and our own script averages over energy, so counts and shares are approximate.", "A shell's centre is the mean energy of the middle 80% of its filled states, over all its element's atoms, and its marks are the means around their 10% and 90% points. Its count includes its share of the bonds, so a formally empty shell has one too.", "Energies are from the Fermi level, and states are counted down to −12 eV, or −17 for Ba 5p, In 5s, In 5p, Sn 5s and Sn 5p. A shell may have gaps between its marks, so its centre is a mean and needn't be a level. Weight in a distant band can pull a mark far out, and the centre too.", "Densities of states are of both spins, and are converged to about 5%, except beside narrow peaks and in dips. Those at the Fermi level are averaged over about 0.1 eV, so beside a steep edge they take in its tail.", "The rest of the states lies in shells that aren't named, such as most elements' outer s, or in no orbital, as between the atoms. Most metals' empty p shells aren't projected on, so their neighbours' counts and shares take in part of that weight.", "The empty d shell of Ba is projected on for the shares, and not for the counts.", "The d shell of Ba is wide enough to take in part of the neighbours' states, so its weight at the Fermi level can be too high.", "These states are calculated without spin–orbit coupling, which would split Ba 5p, In 5p and Sn 5p."], "values": {"filled_shells": {"Ba 5p": {"electrons_per_atom": 5.9, "centre_eV": -13.39, "lower_mark_eV": -13.5, "upper_mark_eV": -12.5}, "Rh 4d": {"electrons_per_atom": 8.6, "centre_eV": -2.23, "lower_mark_eV": -3.7, "upper_mark_eV": -1.2}, "In 5s": {"electrons_per_atom": 1.3, "centre_eV": -5.69, "lower_mark_eV": -8.0, "upper_mark_eV": -1.8}, "In 5p": {"electrons_per_atom": 2.0, "centre_eV": -3.18, "lower_mark_eV": -8.6, "upper_mark_eV": -0.6}, "Sn 5s": {"electrons_per_atom": 1.5, "centre_eV": -7.72, "lower_mark_eV": -8.7, "upper_mark_eV": -3.6}, "Sn 5p": {"electrons_per_atom": 2.8, "centre_eV": -2.91, "lower_mark_eV": -5.3, "upper_mark_eV": -0.6}}, "states_at_the_fermi_level_per_eV_per_atom": 0.55, "mean_states_per_eV_per_atom_in_ranges_from_the_fermi_level": {"−1.5 to 0 eV": 0.57, "−0.3 to 0 eV": 0.48, "0 to 0.3 eV": 0.79, "0 to 1.5 eV": 0.58}, "shares_at_the_fermi_level_percent": {"Rh 4d": 39, "Sn 5p": 26, "Ba 5d": 17, "In 5p": 8, "Sn 5s": 3, "In 5s": 1, "the rest": 7}, "states_at_the_fermi_level_per_eV_per_atom_of_its_element": {"Ba 5d": 0.46, "Rh 4d": 0.53, "In 5s": 0.078, "In 5p": 0.43, "Sn 5s": 0.053, "Sn 5p": 0.47}}, "structure": {"cell": {"a": 4.609, "c": 10.967}, "sites": [["Ba", "2g", 0, 0.5, 0.2459], ["Rh", "1a", 0, 0, 0], ["Rh", "1b", 0.5, 0.5, 0], ["Rh", "2g", 0, 0.5, 0.6299], ["In", "1c", 0.5, 0.5, 0.5], ["Sn", "1d", 0, 0, 0.5], ["Sn", "2g", 0, 0.5, 0.8787]], "relaxed_in": "r²SCAN", "starting_structure": "a calculated one from the Alexandria database"}, "ground_state": {"method": "r²SCAN", "program": "our DFT code", "energy_above_hull_meV_per_atom": 12, "magnetic_order": "none"}, "notes_on_the_results": {"notes": ["Within 1.5 eV of the Fermi level the density of states, per eV and atom and averaged over about 0.1 eV, is highest (1.21) at the lower end of that range. Within 1.5 eV of the Fermi level it is lowest (0.37) at the upper end of that range."]}, "run_times": {"this_property": ["Our DFT code, r²SCAN single point with density of states, 2 runs (10 atoms, 256 k-points, 1,176-point k-mesh for the density of states): 38 to 40 s each on 16 vCPUs (AMD EPYC).", "Of these, the runs added for the analysis of the shells (methods run: r²SCAN) used 10 vCPU-minutes.", "Of these, the runs added for the analysis of the Fermi level (methods run: r²SCAN) used 11 vCPU-minutes.", "A calculation may also rest on runs that weren't added for it."]}}